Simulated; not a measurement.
{"series": "A free film of polar orthorhombic (Pca2₁) HfO2 with (111) faces, 5 layers of cations thick, at its crystal's own lattice, with 4 × (H2O taken up) on each face of the cell", "what_changes": "what cancels the polarisation's bound charge", "about": "These values are gathered from the members' own records, and the series may have further members that aren't given here. A pair of members is compared in the methods that have both. The methods disagree on it if two put it in opposite orders, each by more than any stated margin, and it's otherwise too close to tell if one is within that margin. Signs are counted likewise. A percentage is null where the mean size is within the margin. Agreement between methods doesn't show that they're right.", "quantities": [{"quantity": "the film's energy over the compound's usual crystal, against free H2O at 0 K, in meV per cation", "methods_and_checks": [{"for": ["nothing"], "about": "Single points, in VASP unless another code is named, on r²SCAN+rVV10 structures that the learned potential PET-MAD searched, at 0 K with static nuclei. One-shot HSE06 is HSE06's energy and levels on r²SCAN+rVV10's orbitals, without self-consistency. r²SCAN+rVV10's adsorption energies of water, with no vibrations, against 10 heats measured on oxides' powders: 39% off on average (our mark is 25%), and 10 are too large in size; the changes between them are 59% off (mark 50%), and 26 of 33 go the right way. This missed our marks. r²SCAN+rVV10's adsorption energies of water and ammonia, with no vibrations, against 6 from thermal desorption off single faces of TiO2 and MgO: 24% off on average (our mark is 25%), and 5 are too large in size; the changes between them are 40% off (mark 50%), and 6 of 6 go the right way. This met our marks. r²SCAN+rVV10's surface energies with water, against 7 measured on powders: 62% off on average (our mark is 25%), and 0 are too large in size; the changes between them are 92% off (mark 50%), and 13 of 17 go the right way. This missed our marks. A search with twice the effort, from another seed, found a lower form, by over 0.02 J/m², in 3 of 34 films with an ending or moved ions that keep their phase. The largest gain was 0.09 J/m², or 8% of their mean surface energy. The records give the forms so found, but a film with no such start may have missed as much."}, {"for": ["1 × (H⁺ taken off on the polarisation's positive face and H⁺ added on its negative one)"], "about": "Single points, in VASP unless another code is named, on r²SCAN+rVV10 structures that the learned potential PET-MAD searched, at 0 K with static nuclei. One-shot HSE06 is HSE06's energy and levels on r²SCAN+rVV10's orbitals, without self-consistency. It hasn't been checked against measurements. A search with twice the effort, from another seed, found a lower form, by over 0.02 J/m², in 3 of 34 films with an ending or moved ions that keep their phase. The largest gain was 0.09 J/m², or 8% of their mean surface energy. The records give the forms so found, but a film with no such start may have missed as much."}], "members": [{"member": "nothing", "note": "Its faces have over 11 μC/cm² of uncancelled charge. Some of its molecules are on no cation, and its levels depend on how those are turned, so they aren't compared.", "r²SCAN+rVV10": 3.9, "r²SCAN": 6.9, "PBEsol": -12.8, "LDA": -114.7, "one-shot HSE06": 47.5}, {"member": "1 × (H⁺ taken off on the polarisation's positive face and H⁺ added on its negative one)", "note": "The first empty level of the film lies so near the vacuum's that it may be a state of the vacuum. Some of its molecules are on no cation, and its levels depend on how those are turned, so they aren't compared.", "r²SCAN+rVV10": -37.7, "r²SCAN": -31.2, "PBEsol": -56.0, "LDA": -160.4, "one-shot HSE06": 16.0}], "agreement": {"margin": 3.0, "all methods": {"on_each_member's_sign": {"agree": 0, "disagree": 2}, "on_each_pair's_order": {"agree": 1, "disagree": 0}}, "r²SCAN against r²SCAN+rVV10": {"on_each_member's_sign": {"agree": 2, "disagree": 0}, "on_each_pair's_order": {"agree": 1, "disagree": 0}, "mean_difference": 4.75, "mean_absolute_difference_as_percent_of_the_mean_size": 22.8, "mean_absolute_difference_in_changes_between_members_as_percent_of_their_mean_size": 8.4}, "PBEsol against r²SCAN+rVV10": {"on_each_member's_sign": {"agree": 1, "disagree": 1}, "on_each_pair's_order": {"agree": 1, "disagree": 0}, "mean_difference": -17.5, "mean_absolute_difference_as_percent_of_the_mean_size": 84.1, "mean_absolute_difference_in_changes_between_members_as_percent_of_their_mean_size": 3.8}, "LDA against r²SCAN+rVV10": {"on_each_member's_sign": {"agree": 1, "disagree": 1}, "on_each_pair's_order": {"agree": 1, "disagree": 0}, "mean_difference": -121.0, "mean_absolute_difference_as_percent_of_the_mean_size": 580.0, "mean_absolute_difference_in_changes_between_members_as_percent_of_their_mean_size": 9.9}, "one-shot HSE06 against r²SCAN+rVV10": {"on_each_member's_sign": {"agree": 1, "disagree": 1}, "on_each_pair's_order": {"agree": 1, "disagree": 0}, "mean_difference": 48.7, "mean_absolute_difference_as_percent_of_the_mean_size": 233.9, "mean_absolute_difference_in_changes_between_members_as_percent_of_their_mean_size": 24.3}}}, {"quantity": "the polar shift in the film's middle, as a percentage of the crystal's", "methods_and_checks": ["Single points, in VASP unless another code is named, on r²SCAN+rVV10 structures that the learned potential PET-MAD searched, at 0 K with static nuclei. One-shot HSE06 is HSE06's energy and levels on r²SCAN+rVV10's orbitals, without self-consistency. It hasn't been checked against measurements. A search with twice the effort, from another seed, found a lower form, by over 0.02 J/m², in 3 of 34 films with an ending or moved ions that keep their phase. The largest gain was 0.09 J/m², or 8% of their mean surface energy. The records give the forms so found, but a film with no such start may have missed as much. With hydrogen on the faces, the levels depend on which of several nearly tied arrangements is lowest. In 33 of our first 94 watered films with several forms, those within 0.1 eV of each other differed by over 0.5 eV in the vacuum's step, and by up to 1.9 eV, or 30% of an ionisation energy."], "members": [{"member": "nothing", "note": "Its faces have over 11 μC/cm² of uncancelled charge. Some of its molecules are on no cation, and its levels depend on how those are turned, so they aren't compared.", "r²SCAN+rVV10": 72.0}, {"member": "1 × (H⁺ taken off on the polarisation's positive face and H⁺ added on its negative one)", "note": "The first empty level of the film lies so near the vacuum's that it may be a state of the vacuum. Some of its molecules are on no cation, and its levels depend on how those are turned, so they aren't compared.", "r²SCAN+rVV10": 102.0}]}]}